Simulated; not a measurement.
{"formula": "NiPt3Si4", "space_group": "P2_1/m", "property": "dilute substitutional solute", "of": {"solute": "B", "on_the_site_of": "Si"}, "method": {"name": "r²SCAN supercell, relaxed in a fixed cell and corrected for its strain", "program": "dft", "known_error": "In pure non-magnetic metals, plain r²SCAN missed 22 measured heats of solution by 0.13 eV on average and up to 0.5, 32 changes of volume by 0.6 Å³ and up to 3.8, with transition metals' the worst, and 18 bindings with a vacancy by 0.07 eV and up to 0.2, and all three heats at saturation were 0.3 to 0.7 eV too high; no compound was checked."}, "notes": ["No site between the atoms was calculated, and B usually prefers one in a metal. Each relaxation kept its starting symmetry, so a lower form with less would have been missed. Zero-point motion and the entropy of vibrations are left out.", "An element's sites are numbered in the order in which the structure lists them.", "The values leave out spin–orbit coupling."], "values": {"replaces": "Si", "site": ["Si", "2e", 0.306, 0.25, 0.7001], "heat_of_solution_from_its_element_eV": 0.84, "chemical_potential_of_the_replaced_atom_for_that_heat_from_its_element_eV": -0.37, "heat_of_solution_at_saturation_eV": 0.84, "change_of_volume_Å3_per_solute_atom": -5.6}, "structure": {"cell": {"a": 5.475, "b": 3.542, "c": 11.809, "beta": 90.08}, "sites": [["Ni", "2e", 0.002, 0.25, 0.3491], ["Pt", "2e", 0.5013, 0.25, 0.9006], ["Pt", "2e", 0.503, 0.25, 0.4035], ["Pt", "2e", 0.9995, 0.25, 0.841], ["Si", "2e", 0.306, 0.25, 0.7001], ["Si", "2e", 0.3152, 0.25, 0.217], ["Si", "2e", 0.82, 0.25, 0.0419], ["Si", "2e", 0.8422, 0.25, 0.5395]], "relaxed_in": "r²SCAN", "starting_structure": "an ordered model of a disordered alloy, made by putting other elements into a structure from the Materials Project or the Crystallography Open Database and relaxing it with the learned potential PET-OMat"}, "ground_state": {"method": "r²SCAN", "program": "dft", "energy_above_hull_meV_per_atom": 5, "magnetic_order": "none"}, "notes_on_the_results": {"notes": ["One atom of B took the place of one of Si in a supercell of 96 atoms that repeats every 11.0 Å, and the atoms were relaxed in the fixed cell. Each of four unlike sites was calculated.", "Its heat of solution on Si1 is 0.84 eV, counted from α-rhombohedral B (space group R-3m). That is for the growth of the host that favours the solute most, with a chemical potential, counted from the element at 0 K, of −0.37 eV for Si, in equilibrium with solid PtSi from the Materials Project and solid Ni₂Si from the Materials Project. It would be 0.87 eV on Si3, 1.07 eV on Si2 and 1.20 eV on Si4. None of the compounds of B that were calculated would form first in that growth, so the heat at saturation is the same. The higher that is, the less dissolves there. The other elements' sites weren't calculated, and may be cheaper.", "Relaxing moves the nearest atoms: 4 Pt by between 0.23 Å inwards and 0.09 Å outwards; 2 Ni by 0.01 Å inwards on average. By the cell's stress and the host's bulk modulus, each atom of B would shrink the crystal by 5.6 Å³, or 39% of a mean atom's volume. No moment was put on the solute."]}, "run_times": {"this_property": ["Choice of a supercell: 2 s on 16 vCPUs (Intel Xeon).", "r²SCAN single point, 11 runs: from 23 s (16 atoms, 648 k-points) to 9.4 min (96 atoms, 108 k-points) on 16 vCPUs (AMD EPYC), summing to 42 min.", "r²SCAN relaxation in a fixed cell, 8 runs (96 atoms, 12 k-points): from 78 s (4 steps) to 2.1 min (6 steps) on 16 vCPUs (AMD EPYC), summing to 14 min.", "Together these used 15 vCPU-hours.", "Its runs, timed or not, include those on the perfect crystal, but not any shared ones behind its elements' energies and its competing phases."]}}